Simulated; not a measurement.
{"formula": "Ba2H3Br", "space_group": "P-3m1", "property": "Seebeck coefficient against doping and temperature", "of": {"carriers": "holes"}, "method": {"name": "Boltzmann equation at a constant relaxation time, on HSE06's bands with spin–orbit coupling, as our own script fitted them to its levels and r²SCAN's", "program": "The DFT code and BoltzTraP2 26.3.1", "known_error": "In our only tests with gaps over 1 eV in r²SCAN, on three oxides and TiCoSb, whose gaps reach 2.2 eV, it fell short of all 14 measured coefficients, typically by a third."}, "notes": ["BoltzTraP2 interpolated the bands from 184 k-points that symmetry leaves distinct, and misses further points near the edges by about 1 meV.", "Each mass is that of one parabolic band with as many holes and the same conductivity or Seebeck coefficient.", "While one sign of carrier conducts, the coefficient depends on how the relaxation time changes with energy, and not on its length. The second set of values has scattering in proportion to the density of states, which in doped crystals missed measurements by more, nearly always falling short, and sometimes had the wrong sign.", "The highest power factor is sought among the dopings of 10¹⁷ to 10²¹ per cm³ that give the coefficient the carriers' own sign, and leave the Fermi level within 0.5 eV of the gap.", "Doping only moves the Fermi level in the static crystal's bands, which is crude at 10²¹ per cm³. Phonon drag and polarons are left out, and whether the crystal can be so doped or so heated isn't calculated.", "The remaining notes are on the crystal's structure and ground state.", "The gap in r²SCAN is typically 20 to 30% too narrow, by our tests."], "caution": "Some of these results are doubtful; see the notes after them.", "structure": {"cell": {"a": 4.457, "c": 7.623}, "sites": [["Ba", "2d", "1/3", "2/3", 0.1967], ["H", "1a", 0, 0, 0], ["H", "2d", "1/3", "2/3", 0.8481], ["Br", "1b", 0, 0, 0.5]], "relaxed_in": "r²SCAN", "starting_structure": "a measured one from the Crystallography Open Database"}, "values": {"net_doping_per_cm3": [1e+18, 1e+19, 1e+20, 1e+21], "seebeck_coefficient_microvolt_per_K": {"300 K": [483, 287, 103, null], "600 K": [552, 354, 159, 25], "900 K": [589, 391, 194, 37]}, "seebeck_coefficient_with_scattering_by_density_of_states_microvolt_per_K": {"300 K": [444, 253, 94, null], "600 K": [532, 335, 147, 12], "900 K": [572, 374, 180, 20]}, "seebeck_coefficient_by_axis_microvolt_per_K": {"a": {"300 K": [484, 287, 104, null], "600 K": [552, 354, 160, 25], "900 K": [589, 391, 194, 37]}, "c": {"300 K": [387, 188, -20, null], "600 K": [437, 237, 23, 93], "900 K": [473, 274, 71, 123]}}, "conductivity_over_relaxation_time_1e18_per_ohm_m_s": {"300 K": [0.062, 0.61, 5.8, null], "600 K": [0.058, 0.58, 5.6, 40], "900 K": [0.055, 0.55, 5.3, 39]}, "conductivity_over_relaxation_time_by_axis_1e18_per_ohm_m_s": {"a": {"300 K": [0.092, 0.92, 8.7, null], "600 K": [0.086, 0.86, 8.3, 60], "900 K": [0.082, 0.82, 8.0, 59]}, "c": {"300 K": [0.001, 0.0091, 0.027, null], "600 K": [0.00042, 0.0039, 0.018, 0.06], "900 K": [0.00023, 0.0022, 0.013, 0.065]}}, "fermi_level_below_the_valence_band_top_eV": {"300 K": [-0.08, -0.02, 0.07, null], "600 K": [-0.21, -0.09, 0.05, 0.5], "900 K": [-0.36, -0.18, 0.02, 0.49]}, "conductivity_mass_in_electron_masses": {"300 K": [0.46, 0.46, 0.48, null], "600 K": [0.49, 0.49, 0.51, 0.71], "900 K": [0.51, 0.52, 0.53, 0.72]}, "seebeck_mass_in_electron_masses": {"300 K": [0.92, 0.92, 0.81, null], "600 K": [0.78, 0.78, 0.72, 0.41], "900 K": [0.7, 0.69, 0.66, 0.42]}, "highest_power_factor_over_relaxation_time_1e10_W_per_m_K2_s": {"300 K": 7.2, "600 K": 14, "900 K": 20}, "doping_at_that_power_factor_per_cm3": {"300 K": 5e+19, "600 K": 9e+19, "900 K": 1e+20}, "seebeck_coefficient_at_that_power_factor_microvolt_per_K": {"300 K": 161, "600 K": 169, "900 K": 172}, "gap_of_these_bands_eV": 3.1}, "ground_state": {"method": "r²SCAN", "program": "dft", "energy_above_hull_meV_per_atom": 0, "magnetic_order": "none"}, "notes_on_the_results": {"notes": ["The bands are r²SCAN's, corrected by a fit to HSE06's own levels at 60 k-points. Near the edges the fit misses a point that is left out of it by about 4 meV, on average.", "The bands have a gap of 3.10 eV, against a gap of 2.65 eV in r²SCAN with spin–orbit coupling.", "Within 0.3 eV of their top, the valence bands have maxima at A (one valley). Valleys with a barrier of under 15 meV between them count as one.", "A null Seebeck coefficient at one doping is where the Fermi level would lie over 0.5 eV beyond the gap, which wasn't calculated.", "The values without an axis are for grains of all orientations side by side. It can conduct under 5% as well along c as it does at best, so the coefficient there is of little use."]}, "run_times": {"this_property": ["r²SCAN+SOC single point with band energies, 3 runs (6 atoms, 75 k-points): from 5 s (bands at 44 k-points) to 10 s (bands at 123 k-points) on 16 vCPUs (AMD EPYC), summing to 21 s.", "r²SCAN+SOC single point with band energies (6 atoms, 75 k-points, bands at 12 k-points): 12 s on 4 vCPUs (Intel Xeon).", "Gaussian-process model of a hybrid's correction to the bands, 3 runs: 2 s each on 4 vCPUs (AMD EPYC), summing to 6 s.", "HSE06+SOC single point with band energies, 2 runs (6 atoms, 75 k-points, light settings): 40 s (bands at 20 k-points) and 52 s (bands at 28 k-points) on 16 vCPUs (AMD EPYC).", "BoltzTraP2, band interpolation and Boltzmann transport (6 atoms, 6 bands, 184 irreducible k-points): 6 s on 4 vCPUs (AMD EPYC).", "BoltzTraP2, band interpolation and search for valleys (6 atoms, 6 bands, 184 irreducible k-points): 4 s on 4 vCPUs (AMD EPYC).", "Together these used 32 vCPU-minutes."]}}